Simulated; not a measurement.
{"formula": "EuGeS3", "space_group": "P-1", "property": "band gap and magnetic moments under pressure", "method": {"name": "r²SCAN+rVV10, from cells of slightly less and more volume with the shape and atoms relaxed, at 0 K", "program": "dft", "known_error": "In our tests of r²SCAN on nine mostly stiff crystals without moments, the gap's dE/d ln V was on average 1.0 eV from the measured one and its dE/dP 7 meV per GPa, though a soft crystal's error per GPa can be many times that, and those tests say nothing of a magnet's slopes."}, "notes": ["The remaining notes are on the crystal's structure and ground state.", "r²SCAN can make the volume of a compound of divalent Eu 5% too small.", "r²SCAN puts europium's filled 4f states too high, so the real gap may be much wider than r²SCAN's.", "r²SCAN+rVV10 can choose the wrong magnetic order, or give one to a crystal that really has none."], "caution": "The crystal's structure or ground state is in some doubt; see the notes after the results.", "values": {"gap_slope_with_pressure_meV_per_GPa": -40.5, "gap_slope_with_log_volume_eV": 1.34, "least_direct_gap_slope_with_log_volume_eV": 1.17, "log_moment_slope_with_log_volume": 0.01, "hydrostatic_bulk_modulus_GPa": 33.1}, "structure": {"cell": {"a": 8.329, "b": 8.383, "c": 11.667, "alpha": 69.24, "beta": 80.62, "gamma": 75.88}, "sites": [["Eu", "2i", 0.0727, 0.454, 0.3115], ["Eu", "2i", 0.2537, 0.2396, 0.0007], ["Eu", "2i", 0.3944, 0.7654, 0.3648], ["Ge", "2i", 0.0574, 0.0186, 0.6839], ["Ge", "2i", 0.2707, 0.7801, 0.9699], ["Ge", "2i", 0.411, 0.6602, 0.6954], ["S", "2i", 0.0467, 0.7162, 0.4275], ["S", "2i", 0.108, 0.5941, 0.039], ["S", "2i", 0.141, 0.0438, 0.8523], ["S", "2i", 0.1441, 0.1259, 0.2683], ["S", "2i", 0.2749, 0.451, 0.7356], ["S", "2i", 0.2925, 0.9268, 0.5782], ["S", "2i", 0.3752, 0.3905, 0.4315], ["S", "2i", 0.3814, 0.8452, 0.1003], ["S", "2i", 0.4996, 0.6835, 0.86]], "relaxed_in": "r²SCAN+rVV10", "starting_structure": "a calculated one from the Materials Project"}, "ground_state": {"method": "r²SCAN+rVV10", "program": "dft", "energy_above_hull_meV_per_atom": 6, "band_gap_eV": 0.32, "magnetic_order": "ferromagnetic", "kind_of_order_is_decided_in_this_method": false}, "notes_on_the_results": {"notes": ["With 1% less and more volume (steps of 0.01 in ln V), and the shape and atoms relaxed, in the same magnetic order, the pressure changes by +0.33 and −0.33 GPa, which is a bulk modulus of 33.1 GPa. Each 1% of volume changes a by 0.35%, b by 0.42% and c by 0.21%, and the angles too.", "The r²SCAN+rVV10 gap changes by −13 meV when squeezed and by +13 meV when stretched, so dE/d ln V is 1.34 eV and dE/dP is −40.5 meV per GPa.", "The least direct gap changes by −12 meV when squeezed and by +12 meV when stretched, so its dE/d ln V is 1.17 eV and its dE/dP is −35.4 meV per GPa.", "The integral of the spin density's size, which is 1.42 μB per atom, changes by −0.01% when squeezed and by +0.01% when stretched, so d ln m/d ln V is 0.01. The net moment doesn't change.", "The remaining notes are on the crystal's structure and ground state.", "The magnetic order is undecided, since the lowest states are too close to rank with confidence.", "The gap depends on the order: in r²SCAN+rVV10 and on the same k-points, another state, with opposed spins and no net moment, has a gap that is 0.05 eV wider."]}, "run_times": {"this_property": ["r²SCAN+rVV10 relaxation in a fixed cell, 11 runs (30 atoms, 60 k-points, spin-polarised): from 46 s (1 step) to 5.7 min (5 steps) on 16 vCPUs, summing to 37 min.", "r²SCAN+rVV10 single point with band energies, 3 runs (30 atoms, 60 k-points, bands at 38 k-points, spin-polarised): 52 to 57 s each on 16 vCPUs (AMD EPYC), summing to 2.7 min.", "Together these used 11 vCPU-hours."]}}